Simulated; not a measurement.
{"formula": "CsPbBiTe3", "space_group": "P2_1/m", "property": "orbital make-up of the electronic states", "method": {"name": "r²SCAN+rVV10, with Löwdin's projections of the states", "program": "our DFT code", "known_error": "In our tests on 61 crystals, our DFT code and VASP agreed within 0.05 eV on a centre and 1 point on a share nine times in ten, but another choice of orbitals often changes a share by 10 to 60% of itself, and typically moves a centre by 0.1 eV, or by 0.3 for an early metal's d and 0.7 for a metal's p."}, "notes": ["Our DFT code projects the states on free atoms' orbitals, made orthogonal by Löwdin's method, and our own script averages over energy, so counts and shares are approximate.", "A shell's centre is the mean energy of the middle 80% of its filled states, over all its element's atoms, and its marks are the means around their 10% and 90% points. Its count includes its share of the bonds, so a formally empty shell has one too.", "Energies are from the valence-band top, and states are counted down to −17 eV. A shell may have gaps between its marks, so its centre is a mean and needn't be a level. Weight in a distant band can pull a mark far out, and the centre too.", "The shares of the highest filled and the lowest empty state are means over any states that are degenerate with them. Those within 0.3 eV can differ, since a flatter band nearby can outweigh that state.", "The rest of the states lies in shells that aren't named, such as most elements' outer s, or in no orbital, as between the atoms. Most metals' empty p shells aren't projected on, so their neighbours' counts and shares take in part of that weight.", "The empty d shell of Cs isn't projected on, so the other atoms' shares take in part of that weight.", "These states are calculated without spin–orbit coupling, which would split Bi 6p, Cs 5p, Pb 6p and Te 5p, and could mix or swap the make-up of the band edges.", "The remaining notes are on the crystal's structure and ground state.", "The ground state's two gaps alone don't show whether spin–orbit coupling has inverted the bands.", "Without spin–orbit coupling, the gap in r²SCAN+rVV10 of a compound of Pb, Bi or Po can be far wider than the real one, as it is in PbTe and Bi₂Te₃.", "With spin–orbit coupling a gap in r²SCAN+rVV10 is usually too narrow, unless the bands are inverted, so it needn't be nearer the real one than the gap without."], "values": {"filled_shells": {"Cs 5p": {"electrons_per_atom": 6.0, "centre_eV": -9.03, "lower_mark_eV": -9.3, "upper_mark_eV": -8.8}, "Pb 6s": {"electrons_per_atom": 1.8, "centre_eV": -8.04, "lower_mark_eV": -11.0, "upper_mark_eV": -3.5}, "Pb 6p": {"electrons_per_atom": 2.1, "centre_eV": null, "lower_mark_eV": null, "upper_mark_eV": -1.0}, "Bi 6s": {"electrons_per_atom": 2.0, "centre_eV": -10.62, "lower_mark_eV": -12.7, "upper_mark_eV": -4.0}, "Bi 6p": {"electrons_per_atom": 2.5, "centre_eV": null, "lower_mark_eV": null, "upper_mark_eV": -2.0}, "Te 5s": {"electrons_per_atom": 1.8, "centre_eV": -10.49, "lower_mark_eV": -11.9, "upper_mark_eV": -7.7}, "Te 5p": {"electrons_per_atom": 4.5, "centre_eV": -1.89, "lower_mark_eV": -4.3, "upper_mark_eV": -0.8}}, "shares_within_0.3_eV_of_the_valence_band_top_percent": {"Te 5p": 75, "Pb 6s": 12, "Pb 6p": 8, "Bi 6p": 1, "Bi 6s": 1, "the rest": 2}, "shares_within_0.3_eV_of_the_conduction_band_bottom_percent": {"Pb 6p": 36, "Te 5p": 23, "Bi 6p": 19, "Pb 6s": 8, "Te 5s": 6, "the rest": 7}, "shares_of_the_highest_filled_state_percent": {"Te 5p": 77, "Pb 6s": 12, "Pb 6p": 6, "Bi 6p": 1, "Bi 6s": 1, "the rest": 2}, "shares_of_the_lowest_empty_state_percent": {"Pb 6p": 50, "Te 5p": 16, "Bi 6p": 10, "Te 5s": 8, "Pb 6s": 8, "the rest": 7}}, "structure": {"cell": {"a": 10.536, "b": 4.494, "c": 10.705, "beta": 106.11}, "sites": [["Cs", "2e", 0.1785, 0.25, 0.2116], ["Pb", "2e", 0.1267, 0.25, 0.5494], ["Bi", "2e", 0.6404, 0.25, 0.1495], ["Te", "2e", 0.1397, 0.25, 0.8318], ["Te", "2e", 0.5623, 0.25, 0.8534], ["Te", "2e", 0.6826, 0.25, 0.4603]], "relaxed_in": "r²SCAN+rVV10", "starting_structure": "a calculated one from the Alexandria database"}, "ground_state": {"method": "r²SCAN+rVV10", "program": "our DFT code", "energy_above_hull_meV_per_atom": 56, "magnetic_order": "none"}, "notes_on_the_results": {"notes": ["Part of Pb 6p lies far down, among the s bands, which pull its lower mark down to −10.0 eV, and can pull its centre too, which comes out at −3.07 eV, so neither is given as a value.", "Part of Bi 6p lies far down, among the s bands, which pull its lower mark down to −9.1 eV, and can pull its centre too, which comes out at −3.64 eV, so neither is given as a value.", "The highest energy at which Cs 5p holds most of the states is −8.75 eV, with no empty range between that and the next filled states."]}, "run_times": {"this_property": ["Our DFT code, r²SCAN+rVV10 single point with density of states (12 atoms, 63 k-points, 468-point k-mesh for the density of states): 84 s on 16 vCPUs (Intel Xeon)."]}}